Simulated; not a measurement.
{"formula": "ScPtSb", "space_group": "F-43m", "property": "point defect", "of": {"defect": "Pt vacancy"}, "method": {"name": "r²SCAN supercell at one k-point, searched from several starting structures in PBEsol, corrected for its size, and set against HSE06's band edges", "program": "VASP 6.6.1, with our DFT code for the band edges and the permittivity, and pydefect 0.10.1 for the correction", "known_error": "This sort of defect wasn't checked systematically, but donors' levels deeper than 0.1 eV were 0.4 eV from measured ones on average, and anion vacancies' 0.6 eV; formation energies were 0.5 eV off for Schottky and Frenkel pairs, nearly all in halides, and a like calculation of neutral oxygen vacancies was 0.8 eV off."}, "notes": ["This method has missed carriers that trap themselves on low-spin Co in its oxides, so it may miss one on Pt here, and a level near a band edge may in truth be deeper.", "The remaining notes are on the crystal's structure and ground state.", "With spin–orbit coupling a gap in r²SCAN is usually too narrow, so it needn't be nearer the real one than the gap without."], "caution": "Some of these results are doubtful; see the notes after them.", "structure": {"cell": {"a": 6.352}, "sites": [["Sc", "4a", 0, 0, 0], ["Pt", "4c", 0.25, 0.25, 0.25], ["Sb", "4b", 0.5, 0.5, 0.5]], "relaxed_in": "r²SCAN", "starting_structure": "a calculated one from the Materials Project"}, "values": {"host_band_gap_eV": 0.94, "stable_charges": [0, -1], "further_charges_may_be_stable": true, "transition_levels": [{"charges": "0/-1", "above_valence_band_eV": 0.69, "below_conduction_band_eV": 0.25}], "formation_energy_with_fermi_level_at_valence_band_top_eV": {"0": 0.76, "-1": 1.44}, "formation_energy_with_fermi_level_in_mid_gap_eV": 0.76, "growth_for_these_energies": {"favours_the_defect": "most", "chemical_potentials_from_elements_at_0_K_eV": {"Pt": -1.68}, "in_equilibrium_with": ["solid ScSb from the Materials Project"]}, "opposite_growth": {"chemical_potentials_from_elements_at_0_K_eV": {"Pt": -0.54}, "in_equilibrium_with": ["solid PtSb₂ from the Materials Project", "solid ScPt₃ from the Materials Project"], "adds_to_formation_energy_eV": 1.14}, "unpaired_electrons": {"0": 0, "-1": 1}}, "ground_state": {"method": "r²SCAN", "program": "our DFT code", "energy_above_hull_meV_per_atom": 0, "magnetic_order": "none"}, "notes_on_the_results": {"notes": ["Charges from +2 to −4 were calculated, in a supercell of 48 atoms whose images lie 11.0 Å apart. There, at one mean-value k-point, away from Γ, VASP relaxed 16 defect structures with PBEsol, and then, with r²SCAN, the best at each charge that the defect held. A relaxation stops, often at its first step in the second functional, once it is predicted to gain under 4 meV more in the first or 8 meV in the second, and that gain is counted. One that runs out of steps may have up to 50 meV left. The size correction (after Kumagai and Oba) uses a static permittivity of 18.7.", "Aligned by the mean electrostatic potential, HSE06's valence-band top lies 0.06 eV below r²SCAN's, and its conduction-band bottom 0.12 eV above r²SCAN's, whose gap is 0.76 eV with the supercell's settings. These values leave out spin–orbit coupling, which narrows the ground state's gap by 0.16 eV. Unless it is said below, a deep level stays put while those edges move, so its depth changes by that edge's shift.", "At a charge of −1 the electron has a wide orbital made of the band's own states, so that electron's energy is counted from the conduction-band bottom, and moves with it from r²SCAN to HSE06.", "At a charge of 0, its 4 nearest Sc (at first 2.75 Å away) move about 0.1 Å inwards, and its 4 nearest Sb (at first 2.75 Å away) move about 0.05 Å inwards. At a charge of −1, with one unpaired electron and 45% of the atoms' spin on four Sc, its 4 nearest Sc (at first 2.75 Å away) move about 0.15 Å inwards, and its 4 nearest Sb (at first 2.75 Å away) move about 0.05 Å inwards.", "The following capture's numbers are only for information, and aren't settled, since a carrier has a wide orbital, which so small a cell confines. At a charge of −1 the defect can capture a hole from the valence-band top, which frees 0.69 eV. The atoms then move, by 0.7 amu^½ Å in mass-weighted distance, and give 0.02 eV to phonons, so the emission peaks at 0.66 eV. They relax too little within the cell for the phonons' energy to be told from noise, but by a classical estimate the band is 0.08 eV wide at half its height at 300 K. As it came, that energy is 24 meV, for a Huang–Rhys factor of 1.0, which is only for information. The two states' parabolas cross 4.7 eV up, which is the classical barrier to capture without light. Any error in HSE06's gap passes into these energies.", "These further numbers aren't settled. A state at a charge of −2 isn't counted, since a carrier is too loosely held for this method to be trusted on its energy. If it is counted, then by r²SCAN's own states, at 0, −1, −2 and −4, (−1/−2) lies 0.11 eV below the conduction-band bottom. A carrier in a wide orbital is counted from its band edge there, and moves with it from r²SCAN to HSE06. The energy of so spread an electron depends on the cell. At its one k-point, the perfect crystal's lowest empty level lies 0.05 eV above the conduction-band bottom.", "With the Fermi level at the valence-band top, the formation energy is 4.49 eV at a charge of −4. By these runs that charge is never stable, and in a larger cell the defect may not keep it.", "The remaining notes are on the crystal's structure and ground state.", "Without spin–orbit coupling, a narrow gap in r²SCAN of a compound of Sb, Te, Hg or Tl can be too wide as well as too narrow."]}, "run_times": {"this_property": ["Our DFT code, r²SCAN single point (3 atoms, 5×5×5 k-mesh): 4 s on 4 vCPUs (Intel Xeon).", "Our DFT code, HSE06 single point (3 atoms, 6×6×6 k-mesh): 6 s on 16 vCPUs (AMD EPYC).", "Our DFT code, r²SCAN single point with band energies (3 atoms, 7×7×7 k-mesh, bands at 4 k-points): 6 s on 4 vCPUs (AMD EPYC).", "Our DFT code, r²SCAN DFPT Γ-point phonons, permittivity and Born charges with their ground state (3 atoms, 7×7×7 k-mesh, further k-points of its own for the field's response): 21 s on 4 vCPUs (Intel Xeon).", "pydefect, finite-size charge corrections, 18 runs: 1 to 3 s each on 4 vCPUs, summing to 35 s.", "Its runs, timed or not, include those on the perfect crystal, and any on an element, but not those behind its hull of competing phases."]}}